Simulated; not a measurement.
{"formula": "AgCd2AlS4", "space_group": "I-42m", "property": "surface energy and band edges", "of": {"face": "(0 0 1)", "termination": "half a plane of Cd, with 2 S at 1.48 Å beneath it as cut"}, "method": {"name": "r²SCAN on a slab, with HSE06 for the band edges that are marked so", "program": "dft", "known_error": "In our tests on ten faces, ionisation energies were on average 0.4 eV off in HSE06 and 0.8 in r²SCAN, and up to 1.1 and 1.7 too low (MgO), and seven faces' affinities 0.3 and 0.4 eV off on average, and up to 0.9 and 1.2; the surface energy is untested."}, "notes": ["The cut leaves half of one plane on each side, and a face that ends in a whole plane can have very different values.", "The cut breaks 11.8 Cd–S (2.54 Å) bonds per nm², for the two new faces together.", "The slab is bare and stoichiometric. A learned potential (PET-OMat) chose its cut and starting positions, from which r²SCAN relaxed it, with its middle held. A reconstruction may have been missed.", "The remaining notes are on the crystal's structure and ground state.", "r²SCAN puts Cu's and Ag's filled d levels too high, so such a compound's gap is typically 0.6 to 1.1 eV too narrow, and can close."], "caution": "Some of these results are doubtful; see the notes after them.", "values": {"surface_energy_J_per_m2": 0.58, "ionisation_energy_eV": 5.75, "electron_affinity_eV": 3.95, "ionisation_energy_hse06_eV": 6.22, "electron_affinity_hse06_eV": 3.74, "gap_at_face_eV": 1.8, "tensile_surface_stress_averaged_over_directions_N_per_m": -0.1, "outer_atoms_move_out_from_slab_middle_A": {"Cd": -1.25}}, "structure": {"cell": {"a": 5.818, "c": 10.997}, "sites": [["Ag", "2a", 0, 0, 0], ["Cd", "4d", 0, 0.5, 0.25], ["Al", "2b", 0, 0, 0.5], ["S", "8i", 0.2271, 0.2271, 0.3843]], "relaxed_in": "r²SCAN", "starting_structure": "a calculated one, made by putting other elements into a structure from the Materials Project or the Crystallography Open Database and relaxing it with the learned potential PET-OMat", "slab": {"atoms": 32, "thickness_A": 22.0, "surface_cell": {"a": 5.82, "b": 5.82, "gamma": 90.0}}}, "ground_state": {"method": "r²SCAN", "program": "dft", "energy_above_hull_meV_per_atom": 0, "magnetic_order": "none"}, "notes_on_the_results": {"notes": ["Relaxing moves Cd atoms by up to 1.3 Å, so the values are of a face that has rearranged, and may no longer end as it was cut."]}, "run_times": {"this_property": ["The learned potential PET-OMat, first guess at the structure, which DFT may not use (8 atoms): 10 s on 4 vCPUs (AMD EPYC).", "The learned potential PET-OMat, screening and relaxations of candidate slabs, 3 runs (at most 128 atoms): from 40 s (1 face) to 3.6 min (13 faces) on 16 vCPUs, summing to 5.3 min.", "r²SCAN single point, 4 runs (cell with vacuum): from 20 s (40 atoms, 9 k-points) to 42 s (64 atoms, 8 k-points) on 16 vCPUs (AMD EPYC), summing to 1.9 min.", "r²SCAN single point, 9 runs: from 6 s (8 atoms, 54 k-points) to 40 s (32 atoms, 16 k-points, cell with vacuum) on 4 vCPUs (AMD EPYC), summing to 3.0 min.", "r²SCAN relaxation in a fixed cell, 6 runs (cell with vacuum): from 13 s (32 atoms, 9 k-points, 3 steps) to 40 s (64 atoms, 6 k-points, 4 steps) on 16 vCPUs, summing to 2.5 min.", "r²SCAN single point with band energies, 3 runs (cell with vacuum): from 38 s (40 atoms, 9 k-points, bands at 13 k-points) to 81 s (64 atoms, 8 k-points, bands at 18 k-points) on 16 vCPUs (AMD EPYC), summing to 2.7 min.", "r²SCAN single point with band energies (8 atoms, 75 k-points, bands at 1 k-point): 6 s on 4 vCPUs (AMD EPYC).", "HSE06 single point with band energies (8 atoms, 75 k-points, bands at 2 k-points): 18 s on 16 vCPUs (AMD EPYC).", "HSE06 single point, 3 runs (cell with vacuum): from 1.8 min (24 atoms, 4 k-points) to 25 min (48 atoms, 3 k-points) on 16 vCPUs (AMD EPYC), summing to 31 min.", "Together these used 12 vCPU-hours.", "These runs were for 3 cuts of its faces together."]}}